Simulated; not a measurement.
{"formula": "Sr3In2Sn2", "space_group": "C2/m", "property": "Mössbauer parameters", "of": {"nucleus": "119Sn"}, "method": {"name": "r²SCAN", "program": "dft", "known_error": "In our tests its isomer shifts missed 27 measured ones by 0.12 mm/s on average, and its splittings were typically a quarter off, and too large for tin(II)."}, "notes": ["The parameters are for atoms at rest. Velocities are for the γ ray of 23.87 keV. The splitting has the sign of eQVzz, for the excited level's tabulated quadrupole moment Q of −132 mb (Stone, IAEA, INDC(NDS)-0833, 2021).", "The isomer shift is against CaSnO₃ or SnO₂, from the density at the nucleus by a straight line that is fitted to the measured shifts of 27 sites. How well it ranks similar crystals hasn't been tested.", "Spin–orbit coupling is left out, which can move the gradients at and beside In and Sn. In our tests it moved some heavy elements' by next to nothing, and Bi's in Bi₂Se₃ by over half."], "caution": "The crystal's structure or ground state is in some doubt; see the notes after the results.", "values": {"sites": {"Sn": {"isomer_shift_mm_per_s": 2.05, "quadrupole_splitting_mm_per_s": -1.38, "Vzz_1e21_V_per_m2": 15.4, "asymmetry": 0.68, "Vzz_axis": "along c"}}}, "structure": {"cell": {"a": 12.281, "b": 4.903, "c": 8.671, "beta": 113.78}, "sites": [["Sr", "2a", 0, 0, 0], ["Sr", "4i", 0.1753, 0, 0.6312], ["In", "4i", 0.3126, 0, 0.0597], ["Sn", "4i", 0.4659, 0, 0.6529]], "relaxed_in": "r²SCAN", "starting_structure": "a calculated one from the Alexandria database"}, "ground_state": {"method": "r²SCAN", "program": "dft", "energy_above_hull_meV_per_atom": 63, "magnetic_order": "none"}, "notes_on_the_results": {"notes": ["By Löwdin's projections, Sn's valence shell holds 1.35 s and 2.98 p electrons, of which the p orbital along the axis of Vzz holds 0.82 electrons, and the two across it 1.08 each on average. These counts move charge from anions to cations, so they compare only between sites with like neighbours, and to about 0.03 electron. In our tests such counts followed large changes of a gradient, but not always those of about 10%. In a few test crystals an s electron was worth about +3.6 mm/s of shift, and a p electron −0.4.", "The remaining notes are on the crystal's structure and ground state.", "Another structure of this formula, one built by analogy with a form of Sr₃Al₂Sn₂, in space group Immm, lies 33 meV per atom below the crystal."]}, "run_times": {"this_property": ["r²SCAN single point with electric field gradients, 2 runs (7 atoms): 24 s (864 k-points) and 58 s (1,728 k-points) on 16 vCPUs (Intel Xeon).", "r²SCAN single point (7 atoms, 400 k-points): 23 s on 16 vCPUs (Intel Xeon).", "Together these used 28 vCPU-minutes."]}}